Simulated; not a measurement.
{"material": "Im-3m Cr(110) on P-42₁m BaTe₃(100)", "family": "metals on semiconductors and insulators", "design": {"substrate": "BaTe3", "film": "Cr", "fit": 1}, "method": "One abrupt interface between two stoichiometric slabs in vacuum, at 0 K, with the film strained to the substrate. Indices are on the axes of each space group's standard setting. Each crystal was relaxed beforehand in r²SCAN+rVV10 in VASP. The learned potential PET-MAD ranked its faces and endings, and with D3 chose the arrangement, and but for magnetic metals and some other magnets set the film's thinning and inner displacements and each slab's far face, which DFT holds as they are. r²SCAN+rVV10 in our DFT code (PAW, 480 eV, dipole correction) relaxed up to 6 Å on each side of the interface, and the same atoms of each slab alone, for up to three pairs of endings. The values are those of the pair with the highest work of separation less the cost of its two cuts, which is the potential's less what the bare slabs gain in DFT. Band edges are those of the unstrained bulk crystals in HSE06, plus any spin–orbit shift from r²SCAN in VASP, lined up by the atoms' potentials in each slab's middle, and followed to the interface along any field there.", "check_against_measurements": {"summary": "The barriers were compared with published measurements on 249 pairs, whatever face was measured and with a pair's two barriers related by its measured gap, and were 0.45 eV off for electrons and 0.53 for holes (root mean square), with the largest misses on wide gaps. Their differences between two substrates under one metal beat predicting none, though for electrons only narrowly without the gaps of over 5 eV, but those between two metals on one substrate didn't: they were 0.44 eV off against 0.38, though 70% of those measured at 0.2 eV or more had the right sign. The works were compared with those of 62 pairs, mostly from liquid drops on ceramics or glass and then raised by 28% (the median by which the solid metals' calculated surface energies exceed their liquids' measured surface tensions), and were 0.76 J/m² too high on average, most of all on nitrides, SiC and diamond, and their differences were worse than predicting none (1.04 against 0.54 J/m²). The dipole is unchecked. Where two metals' barriers were calculated to differ by 0.65 eV or more, the measured difference was typically a third of that, so a ranking of metals is the calculation's, and may not hold in real contacts. The 25 electron barriers that were calculated at 0.6 eV or less, with 1.5 eV or more for holes, were 0.5 eV too low on average. About a fifth of the library was added after this comparison: most of its magnets, ordered alloys and semimetals, every crystal of over 24 atoms, and those with Pr, Nd or a noble gas. Eleven electron barriers with those metals, seven of them Cr's, were then 0.77 eV off, or 0.43 without Cr on BN, which was 2.2 eV too low. Three more were stopped unfinished.", "properties": {"electron barrier": {"bar": "missed, with an error in a change of substrate of 0.63 eV, against a bar of 0.40 and 1.31 for predicting no change", "least_change_taken_as_resolved": "0.65 eV"}, "hole barrier": {"bar": "missed, with an error in a change of substrate of 0.80 eV, against a bar of 0.40 and 1.71 for predicting no change", "least_change_taken_as_resolved": "0.8 eV"}}, "failed": {"a barrier's change between two metals on one substrate": "an error of 0.44 eV, against a bar of 0.40 and 0.38 for predicting no change", "work of separation": "an error in a change of 1.04 J/m², against a bar of 0.45 and 0.54 for predicting no change"}}, "known_limit": "Against measurements of liquid metals on crystals with a gap, this method's works of separation did worse than predicting no change. They are those of ideal, clean faces, and can be many times the measured ones, above all on diamond, SiC and nitrides.", "warnings": ["r²SCAN makes chromium's moments several times too large, and its real order is a spin-density wave, so these values needn't be real chromium's.", "Chromium's calculated lattice constant is 2.3% over the measured one, so the strains aren't real chromium's.", "Nothing tests how far the two crystals would react in time, or whether this interface could be grown. Other faces, endings or oxygen contents can give very different values."], "caution": "Some of these results are doubtful; see the notes after them.", "substrate": {"formula": "BaTe3", "space_group": "P-42_1m", "lattice_lengths_A": [7.971, 7.971, 4.426], "face": "(100)", "cells_in_the_ending": 1, "outer_planes_before_relaxing": "Te, BaTe at 1.6 Å", "on_the_relaxed_bare_face": "each element's outermost atom lies at a depth of 0.0 Å for Te and 2.0 Å for Ba", "hse06_gap_eV": 1.38, "r2scan_rvv10_gap_without_spin_orbit_coupling_eV": 1.07, "spin_orbit_coupling_included": true, "bare_ionisation_energy_eV": 5.68, "bare_electron_affinity_eV": 4.3}, "film": {"formula": "Cr", "space_group": "Im-3m", "lattice_lengths_A": [2.951, 2.951, 2.951], "face": "(110)", "cells_in_the_ending": 1, "outer_planes_before_relaxing": "Cr₂, Cr₂ at 2.1 Å", "space_group_note": "The group is that without the spins. The cell was relaxed in a magnetic order of lower symmetry.", "note": "The lattice lengths are the unstrained crystal's, and the bare levels the strained film's.", "bare_work_function_eV": 5.02}, "fit": "6 cells of Cr(110) on 2 of BaTe₃(100), with [1-10] along [010], in 70.6 Å² and 120 atoms; the film is strained by +0.0% and −4.5% in the plane and +2.5% along its normal", "values": {"electron_barrier_eV": 1.05, "hole_barrier_eV": 0.33, "work_of_separation_J_per_m2": 2.39, "shortest_distance_across_A": 2.53, "interface_dipole_eV": -0.33}, "standard_errors": {}, "definitions": {"electron_barrier_eV": "The substrate's conduction edge less the Fermi level.", "hole_barrier_eV": "The Fermi level less the substrate's valence edge.", "work_of_separation_J_per_m2": "The energy to part the interface into two relaxed slabs, with the film still strained.", "shortest_distance_across_A": "The shortest distance between an atom of the substrate and one of the film.", "interface_dipole_eV": "How far joining raises the film's levels against the substrate's, from where a common vacuum level puts them."}, "search": ["the learned potential PET-MAD, with D3's dispersion, relaxed 32 placings, and has a work of separation of 2.78 J/m² for this one", "BaTe₃ ends, before relaxing and in one cell of its face, in Te, BaTe at 1.6 Å", "Cr ends, before relaxing and in one cell of its face, in Cr₂, Cr₂ at 2.1 Å", "the potential has no spin, and was given V in place of Cr", "in the search, magnetic Cr kept its bulk's structure throughout"], "other_endings": [], "bonding": "shortest distance across 2.53 Å (Cr–Te, the film's atom first); contacts within 1.17 times their covalent radii and 0.7 Å of both atoms' shortest: Cr–Te 22.7 per nm² at 2.53–3.00 Å", "magnetism": ["bulk Cr is antiferromagnetic, with 2.7 µB on Cr, which came lowest from 3 collinear starts in VASP's r²SCAN before it was relaxed, by 293 meV for each magnetic atom; longer and non-collinear orders weren't tried, and the real crystal's may differ", "in our DFT code's spheres, which differ from VASP's, its magnetic atoms nearest the interface have 2.4 to 2.6 µB on Cr, against 2.8 µB on Cr at the bare face; inside the slab they have 2.3 to 2.4 µB on Cr", "Cr's cells are counted as magnetic ones, and its slab's moments needn't cancel", "with spins started as in the bulk, the joined cell has 0.5 µB, and its parts 0.0"], "moments_of_the_structures_atoms_bohr_magnetons": [0.0, 0.0, 0.0, 0.0, 0.0, 0.0, 0.0, 0.0, 0.0, 0.0, 0.0, 0.0, 0.0, 0.0, 0.0, 0.0, 0.01, 0.0, 0.0, 0.01, 0.1, 0.0, 0.05, 0.04, 0.0, 0.0, 0.0, 0.0, 0.0, 0.0, 0.0, 0.0, 0.0, 0.0, 0.0, 0.0, 0.0, 0.0, 0.0, 0.0, 0.01, 0.0, 0.01, 0.01, 0.06, 0.0, 0.05, 0.04, 2.83, -2.83, 2.4, -2.4, 2.35, -2.35, 2.31, -2.3, 2.14, -2.39, 2.64, -2.44, 2.84, -2.83, 2.4, -2.4, 2.34, -2.34, 2.32, -2.32, 2.3, -2.38, 2.63, -2.63, 2.84, -2.83, 2.4, -2.4, 2.35, -2.34, 2.32, -2.31, 2.24, -2.38, 2.54, -2.58, 2.84, -2.83, 2.4, -2.4, 2.34, -2.34, 2.32, -2.31, 2.25, -2.37, 2.5, -2.43, 2.84, -2.83, 2.4, -2.4, 2.34, -2.34, 2.31, -2.3, 2.3, -2.36, 2.65, -2.4, 2.83, -2.83, 2.4, -2.4, 2.35, -2.34, 2.32, -2.3, 2.14, -2.36, 2.61, -2.44], "structure": {"cell_A": [[0.0, 7.971, 0.0], [-8.853, 0.0, 0.0], [0.0, 0.0, 50.4]], "symbols": "Te Ba Te Te Te Ba Te Te Te Ba Te Te Te Ba Te Te Te Ba Te Te Te Ba Te Te Te Ba Te Te Te Ba Te Te Te Ba Te Te Te Ba Te Te Te Ba Te Te Te Ba Te Te Cr Cr Cr Cr Cr Cr Cr Cr Cr Cr Cr Cr Cr Cr Cr Cr Cr Cr Cr Cr Cr Cr Cr Cr Cr Cr Cr Cr Cr Cr Cr Cr Cr Cr Cr Cr Cr Cr Cr Cr Cr Cr Cr Cr Cr Cr Cr Cr Cr Cr Cr Cr Cr Cr Cr Cr Cr Cr Cr Cr Cr Cr Cr Cr Cr Cr Cr Cr Cr Cr Cr Cr", "substrate_atoms": 48, "positions_from_the_learned_potential_A": [[-2.25, 1.98, 7.01], [-4.42, 3.97, 9.01], [-0.5, 0.34, 8.44], [-2.17, 6.57, 10.07], [-2.2, 2.36, 11.13], [-4.43, 0.0, 12.68], [-3.89, 3.99, 12.68], [-2.23, 5.59, 14.28], [-2.2, 1.6, 15.07], [-4.43, 3.99, 16.67], [-0.54, 0.0, 16.67], [-2.2, 6.37, 18.27], [-2.23, 2.38, 19.05], [-4.43, 0.0, 20.65], [-3.89, 3.99, 20.65], [-2.23, 5.59, 22.25], [-2.2, 1.6, 23.04], [-4.43, 3.99, 24.64], [-0.54, 0.0, 24.64], [-2.09, 6.32, 26.34], [-2.35, 2.91, 27.06], [-4.44, 0.56, 28.17], [-4.47, 3.26, 30.51], [-1.58, 6.94, 30.51], [-6.67, 1.98, 7.01], [-8.85, 3.97, 9.01], [-4.92, 0.34, 8.44], [-6.6, 6.57, 10.07], [-6.63, 2.36, 11.13], [0.0, 0.0, 12.68], [-8.32, 3.99, 12.68], [-6.66, 5.59, 14.28], [-6.62, 1.6, 15.07], [0.0, 3.99, 16.67], [-4.96, 0.0, 16.67], [-6.62, 6.37, 18.27], [-6.66, 2.38, 19.05], [0.0, 0.0, 20.65], [-8.32, 3.99, 20.65], [-6.66, 5.59, 22.25], [-6.62, 1.6, 23.04], [0.0, 3.99, 24.64], [-4.96, 0.0, 24.64], [-6.49, 6.31, 26.36], [-6.67, 3.03, 27.27], [-0.01, 0.72, 27.98], [-1.1, 3.09, 30.54], [-6.97, 7.06, 30.5], [-7.2, 3.08, 43.39], [-8.67, 1.09, 43.39], [-7.2, 1.09, 41.26], [-8.67, 3.08, 41.26], [-7.2, 3.08, 39.12], [-8.67, 1.09, 39.12], [-7.2, 1.09, 36.98], [-8.67, 3.08, 36.98], [-7.2, 3.08, 34.84], [-8.67, 1.09, 34.84], [-7.2, 1.09, 32.7], [-8.67, 3.08, 32.7], [-7.2, 7.07, 43.39], [-8.67, 5.08, 43.39], [-7.2, 5.08, 41.26], [-8.67, 7.07, 41.26], [-7.2, 7.07, 39.12], [-8.67, 5.08, 39.12], [-7.2, 5.08, 36.98], [-8.67, 7.07, 36.98], [-7.2, 7.07, 34.84], [-8.67, 5.08, 34.84], [-7.2, 5.08, 32.7], [-8.67, 7.07, 32.7], [-1.29, 3.08, 43.39], [-2.77, 1.09, 43.39], [-1.29, 1.09, 41.26], [-2.77, 3.08, 41.26], [-1.29, 3.08, 39.12], [-2.77, 1.09, 39.12], [-1.29, 1.09, 36.98], [-2.77, 3.08, 36.98], [-1.29, 3.08, 34.84], [-2.77, 1.09, 34.84], [-1.29, 1.09, 32.7], [-2.77, 3.08, 32.7], [-1.29, 7.07, 43.39], [-2.77, 5.08, 43.39], [-1.29, 5.08, 41.26], [-2.77, 7.07, 41.26], [-1.29, 7.07, 39.12], [-2.77, 5.08, 39.12], [-1.29, 5.08, 36.98], [-2.77, 7.07, 36.98], [-1.29, 7.07, 34.84], [-2.77, 5.08, 34.84], [-1.29, 5.08, 32.7], [-2.77, 7.07, 32.7], [-4.24, 3.08, 43.39], [-5.72, 1.09, 43.39], [-4.24, 1.09, 41.26], [-5.72, 3.08, 41.26], [-4.24, 3.08, 39.12], [-5.72, 1.09, 39.12], [-4.24, 1.09, 36.98], [-5.72, 3.08, 36.98], [-4.24, 3.08, 34.84], [-5.72, 1.09, 34.84], [-4.24, 1.09, 32.7], [-5.72, 3.08, 32.7], [-4.24, 7.07, 43.39], [-5.72, 5.08, 43.39], [-4.24, 5.08, 41.26], [-5.72, 7.07, 41.26], [-4.24, 7.07, 39.12], [-5.72, 5.08, 39.12], [-4.24, 5.08, 36.98], [-5.72, 7.07, 36.98], [-4.24, 7.07, 34.84], [-5.72, 5.08, 34.84], [-4.24, 5.08, 32.7], [-5.72, 7.07, 32.7]], "relaxed_positions_A": [[-2.25, 1.98, 7.01], [-4.42, 3.97, 9.01], [-0.5, 0.34, 8.44], [-2.17, 6.57, 10.07], [-2.2, 2.36, 11.13], [-4.43, 0.0, 12.68], [-3.89, 3.99, 12.68], [-2.23, 5.59, 14.28], [-2.2, 1.6, 15.07], [-4.43, 3.99, 16.67], [-0.54, 0.0, 16.67], [-2.2, 6.37, 18.27], [-2.23, 2.38, 19.05], [-4.43, 0.0, 20.65], [-3.89, 3.99, 20.65], [-2.23, 5.59, 22.25], [-2.2, 1.6, 23.04], [-4.43, 3.99, 24.64], [-0.54, 0.0, 24.64], [-2.12, 6.35, 26.34], [-2.32, 2.87, 27.08], [-4.45, 0.55, 28.16], [-4.58, 3.21, 30.59], [-1.66, 6.99, 30.59], [-6.67, 1.98, 7.01], [-8.85, 3.97, 9.01], [-4.92, 0.34, 8.44], [-6.6, 6.57, 10.07], [-6.63, 2.36, 11.13], [0.0, 0.0, 12.68], [-8.32, 3.99, 12.68], [-6.66, 5.59, 14.28], [-6.62, 1.6, 15.07], [0.0, 3.99, 16.67], [-4.96, 0.0, 16.67], [-6.62, 6.37, 18.27], [-6.66, 2.38, 19.05], [0.0, 0.0, 20.65], [-8.32, 3.99, 20.65], [-6.66, 5.59, 22.25], [-6.62, 1.6, 23.04], [0.0, 3.99, 24.64], [-4.96, 0.0, 24.64], [-6.52, 6.33, 26.35], [-6.65, 3.02, 27.3], [0.02, 0.67, 28.0], [-1.02, 3.11, 30.6], [-6.89, 7.01, 30.58], [-7.2, 3.08, 43.33], [-8.67, 1.09, 43.33], [-7.2, 1.09, 41.19], [-8.67, 3.08, 41.19], [-7.2, 3.08, 39.05], [-8.67, 1.09, 39.05], [-7.2, 1.09, 36.94], [-8.67, 3.08, 36.94], [-7.2, 3.08, 34.86], [-8.67, 1.08, 34.81], [-7.18, 1.12, 32.68], [-8.64, 3.08, 32.84], [-7.2, 7.07, 43.33], [-8.67, 5.08, 43.33], [-7.2, 5.08, 41.19], [-8.67, 7.07, 41.19], [-7.2, 7.07, 39.05], [-8.67, 5.08, 39.05], [-7.2, 5.08, 36.94], [-8.67, 7.07, 36.94], [-7.2, 7.07, 34.83], [-8.67, 5.09, 34.81], [-7.17, 5.05, 32.68], [-8.68, 7.07, 32.65], [-1.3, 3.08, 43.33], [-2.77, 1.09, 43.33], [-1.3, 1.09, 41.19], [-2.77, 3.08, 41.19], [-1.3, 3.08, 39.05], [-2.77, 1.09, 39.05], [-1.29, 1.09, 36.92], [-2.77, 3.08, 36.94], [-1.3, 3.08, 34.81], [-2.77, 1.1, 34.81], [-1.29, 1.09, 32.58], [-2.77, 3.08, 32.67], [-1.3, 7.07, 43.33], [-2.77, 5.08, 43.33], [-1.3, 5.08, 41.19], [-2.77, 7.07, 41.19], [-1.3, 7.07, 39.05], [-2.77, 5.08, 39.05], [-1.29, 5.08, 36.93], [-2.77, 7.07, 36.94], [-1.3, 7.07, 34.8], [-2.77, 5.07, 34.81], [-1.29, 5.07, 32.61], [-2.82, 7.08, 32.84], [-4.25, 3.08, 43.33], [-5.72, 1.09, 43.33], [-4.25, 1.09, 41.19], [-5.72, 3.08, 41.19], [-4.25, 3.08, 39.05], [-5.72, 1.09, 39.05], [-4.24, 1.09, 36.95], [-5.72, 3.08, 36.95], [-4.24, 3.09, 34.84], [-5.72, 1.09, 34.86], [-4.27, 1.09, 32.69], [-5.75, 3.08, 32.84], [-4.25, 7.07, 43.33], [-5.72, 5.08, 43.33], [-4.25, 5.08, 41.19], [-5.72, 7.07, 41.19], [-4.25, 7.07, 39.05], [-5.72, 5.08, 39.05], [-4.24, 5.08, 36.95], [-5.72, 7.07, 36.95], [-4.25, 7.07, 34.86], [-5.72, 5.08, 34.86], [-4.27, 5.1, 32.7], [-5.69, 7.08, 32.84]], "largest_force_eV_per_A": 0.076}, "notes_on_the_results": {"warnings": ["The joined cell has rearranged, moving an atom of Te in BaTe₃ by 2.7 Å, and another search could end elsewhere.", "The crystals have begun to react or mix, and the values include that. These atoms have lost at least half of their shortest bonds to their own crystal, and are bonded to the other: 2 Te of BaTe₃ (from Te to Cr).", "In the joined cell, through much of the slab of BaTe₃, some distances between neighbours have changed by about 0.4 Å beyond any strain, so it may no longer have the structure that is named."]}, "run_times": ["structure search with the learned potential PET-MAD and D3 (120 atoms): 115 s on 16 vCPUs (Intel Xeon).", "r²SCAN+rVV10 potentials and edges of a bulk crystal in our DFT code (8 atoms): 6 s on 16 vCPUs (AMD EPYC).", "HSE06 band edges of a bulk crystal in our DFT code (8 atoms): 32 s on 16 vCPUs (Intel Xeon).", "r²SCAN+rVV10 relaxation of a slab in our DFT code, 2 runs (48 to 120 atoms): 120 to 1,219 s each on 16 vCPUs (Intel Xeon).", "r²SCAN+rVV10 single point of a slab in our DFT code (120 atoms): 725 s on 60 vCPUs (Intel Xeon).", "r²SCAN+rVV10 single point of a slab in our DFT code, 2 runs (48 to 72 atoms): 126 to 130 s each on 16 vCPUs (Intel Xeon).", "r²SCAN+rVV10 relaxation of a slab in our DFT code (72 atoms): 876 s on 16 vCPUs (Intel Xeon)."]}